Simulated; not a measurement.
{"formula": "Ba2BiSbO6", "space_group": "Fm-3m", "property": "Seebeck coefficient against doping and temperature", "of": {"carriers": "electrons"}, "method": {"name": "Boltzmann equation at a constant relaxation time, on r²SCAN's bands with spin–orbit coupling", "program": "The DFT code and BoltzTraP2 26.3.1", "known_error": "In our only tests with gaps over 1 eV in r²SCAN, on three oxides and TiCoSb, whose gaps reach 2.2 eV, it fell short of all 14 measured coefficients, typically by a third."}, "notes": ["BoltzTraP2 interpolated the bands from 142 k-points that symmetry leaves distinct, and misses further points near the edges by about 1 meV.", "Each mass is that of one parabolic band with as many electrons and the same conductivity or Seebeck coefficient.", "While one sign of carrier conducts, the coefficient depends on how the relaxation time changes with energy, and not on its length. The second set of values has scattering in proportion to the density of states, which in doped crystals missed measurements by more, nearly always falling short, and sometimes had the wrong sign.", "The highest power factor is sought among the dopings of 10¹⁷ to 10²¹ per cm³ that give the coefficient the carriers' own sign, and leave the Fermi level within 0.5 eV of the gap.", "Doping only moves the Fermi level in the static crystal's bands, which is crude at 10²¹ per cm³. Phonon drag and polarons are left out, and whether the crystal can be so doped or so heated isn't calculated.", "The remaining notes are on the crystal's structure and ground state.", "A measured crystal that otherwise matches it is reported with a distortion to a lower symmetry, which the calculated one lacks.", "A real form can lie above another if it is made at high pressure or temperature. DFT can also misrank two forms, as r²SCAN puts rutile above anatase, and hcp Co above bcc.", "With spin–orbit coupling a gap in r²SCAN is usually too narrow, so it needn't be nearer the real one than the gap without."], "caution": "The crystal's structure or ground state is in some doubt; see the notes after the results.", "values": {"net_doping_per_cm3": [1e+18, 1e+19, 1e+20, 1e+21], "seebeck_coefficient_microvolt_per_K": {"300 K": [-483, -288, -118, -35], "600 K": [-580, -383, -197, -69], "900 K": [-640, -443, -251, -97]}, "seebeck_coefficient_with_scattering_by_density_of_states_microvolt_per_K": {"300 K": [-431, -238, -78, -6], "600 K": [-519, -323, -138, -18], "900 K": [-572, -374, -183, -37]}, "conductivity_over_relaxation_time_1e18_per_ohm_m_s": {"300 K": [0.076, 0.76, 7.3, 58], "600 K": [0.071, 0.71, 6.9, 55], "900 K": [0.066, 0.66, 6.4, 52]}, "fermi_level_above_the_conduction_band_bottom_eV": {"300 K": [-0.08, -0.02, 0.07, 0.31], "600 K": [-0.22, -0.1, 0.04, 0.3], "900 K": [-0.38, -0.2, -0.01, 0.28]}, "conductivity_mass_in_electron_masses": {"300 K": [0.37, 0.37, 0.38, 0.48], "600 K": [0.39, 0.4, 0.41, 0.51], "900 K": [0.43, 0.43, 0.44, 0.54]}, "seebeck_mass_in_electron_masses": {"300 K": [0.93, 0.93, 0.95, 1.2], "600 K": [0.98, 0.98, 1.0, 1.2], "900 K": [1.0, 1.0, 1.1, 1.2]}, "highest_power_factor_over_relaxation_time_1e10_W_per_m_K2_s": {"300 K": 10, "600 K": 31, "900 K": 54}, "doping_at_that_power_factor_per_cm3": {"300 K": 8e+19, "600 K": 3e+20, "900 K": 5e+20}, "seebeck_coefficient_at_that_power_factor_microvolt_per_K": {"300 K": -130, "600 K": -120, "900 K": -141}, "gap_of_these_bands_eV": 1.94}, "structure": {"cell": {"a": 8.578}, "sites": [["Ba", "8c", 0.25, 0.25, 0.25], ["Bi", "4a", 0, 0, 0], ["Sb", "4b", 0.5, 0.5, 0.5], ["O", "24e", 0.2678, 0, 0]], "relaxed_in": "r²SCAN", "starting_structure": "a calculated one from the Materials Project"}, "ground_state": {"method": "r²SCAN", "program": "dft", "energy_above_hull_meV_per_atom": 7, "magnetic_order": "none"}, "notes_on_the_results": {"notes": ["The bands have a gap of 1.94 eV, against a gap of 2.21 eV without spin–orbit coupling.", "Within 0.3 eV of their bottom, the conduction bands have minima at L (4 valleys) and at Γ (one valley, 0.15 eV higher). Valleys with a barrier of under 15 meV between them count as one.", "The remaining notes are on the crystal's structure and ground state.", "The crystal lies 7 meV per atom above another structure of this formula, a measured one (COD 2100574) in space group R-3.", "Without spin–orbit coupling, a wide gap in r²SCAN of an oxide of Bi is typically within about 10% of the measured edge of absorption."]}, "run_times": {"this_property": ["r²SCAN+SOC single point with band energies (10 atoms, 4×4×4 k-mesh, bands at 16 k-points): 19 s on 4 vCPUs (Intel Xeon).", "r²SCAN+SOC single point with band energies, 2 runs (10 atoms, 4×4×4 k-mesh): 10 s (bands at 79 k-points) and 10 s (bands at 87 k-points) on 16 vCPUs (AMD EPYC).", "BoltzTraP2, band interpolation and Boltzmann transport (10 atoms, 2 bands, 142 irreducible k-points): 5 s on 4 vCPUs (AMD EPYC).", "BoltzTraP2, band interpolation and search for valleys (10 atoms, 2 bands, 142 irreducible k-points): 4 s on 4 vCPUs (AMD EPYC).", "Together these used 7.2 vCPU-minutes."]}}